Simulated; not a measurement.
{"formula": "CaAg8In4", "space_group": "I4/mmm", "property": "relaxed structure and formation energy", "method": {"name": "r²SCAN", "program": "dft", "known_error": "On alloys and other crystals with few anions or none in our tests, it missed measured formation enthalpies by 0.05 eV per atom and volumes by 1.5% on average. Its competing phases and elements may have used any of our builds. Put on one zero, their energies agreed within 0.13 meV per atom in nine of ten, but about one magnetic run in fifty ended in another state."}, "notes": ["A learned potential took the relaxation's first steps, and DFT finished it. No distortion of lower symmetry was looked for, except any that an order of spins or orbitals brings, so the crystal may be unstable against one.", "The hull is built from a list of measured and predicted phases of these elements, in the same method. Most of those were relaxed by a learned potential and then loosely by DFT, which in a few left the potential's cell as it was.", "In our tests the cohesive energies of 22 transition metals missed by 0.4 eV per atom on average, and a compound carries its elements' errors in proportion.", "The states at the Fermi level are averaged over about 0.1 eV.", "A label such as Ag1 counts that element's sites, in the structure's order.", "The formation energy is relative to fcc Ca, fcc Ag and tetragonal In.", "Our list of phases has no other structure of this formula, so none was compared."], "structure": {"cell": {"a": 9.617, "c": 5.757}, "sites": [["Ca", "2a", 0, 0, 0], ["Ag", "8i", 0.3509, 0, 0], ["Ag", "8j", 0.2859, 0.5, 0], ["In", "8f", 0.25, 0.25, 0.25]], "relaxed_in": "r²SCAN", "before_relaxation": {"source": "a calculated one from the Alexandria database", "space_group": "I4/mmm", "cell": {"a": 9.705, "c": 5.827}, "sites": [["Ca", "2a", 0, 0, 0], ["Ag", "8i", 0.3496, 0, 0], ["Ag", "8j", 0.2862, 0.5, 0], ["In", "8f", 0.25, 0.25, 0.25]]}}, "values": {"formation_energy_eV_per_atom": -0.092, "energy_above_hull_meV_per_atom": 80, "cohesive_energy_eV_per_atom": 2.76, "band_gap_eV": 0.0, "states_at_fermi_level_per_eV_per_atom": 0.3, "unenhanced_sommerfeld_coefficient_mJ_per_K2_per_mol_of_atoms": 0.71, "density_g_per_cm3": 8.5, "volume_Å3_per_atom": 20.48, "magnetic_order": "none", "dimensions_of_bonding": 3, "is_polar": false, "nearest_neighbours_Å": {"Ag–In": 2.82, "Ag–Ag": 2.87, "Ca–Ag": 3.37}, "neighbours": {"Ca": "12 Ag (4 at 3.37 and 8 at 3.54 Å) and 8 In at 3.69 Å", "Ag1": "9 Ag at 2.87 to 3.52 Å, 4 In at 2.97 Å and 1 Ca at 3.37 Å", "Ag2": "4 In at 2.82 Å, 6 Ag (2 at 2.91, 2 at 3.10 and 2 at 3.16 Å) and 2 Ca at 3.54 Å [distorted icosahedron]", "In": "8 Ag (4 at 2.82 and 4 at 2.97 Å), 2 In at 2.88 Å and 2 Ca at 3.69 Å [icosahedron]"}, "lowest_mixture_of_other_formulas": [{"formula": "Ag5In", "space_group": "C2/m", "share_of_atoms": 0.462, "formation_energy_eV_per_atom": -0.04, "structure_is_from": "Alexandria"}, {"formula": "Ag3In", "space_group": "Pmmn", "share_of_atoms": 0.308, "formation_energy_eV_per_atom": -0.054, "structure_is_by_analogy": true}, {"formula": "CaIn2", "space_group": "P6_3/mmc", "share_of_atoms": 0.231, "formation_energy_eV_per_atom": -0.594, "structure_is_from": "the Materials Project"}], "energy_above_that_mixture_meV_per_atom": 80}, "notes_on_the_results": {"notes": ["No lower state came from starting with parallel spins."]}, "run_times": {"relaxation_and_ground_state": ["The learned potential PET-MAD, first guess at the structure, which DFT may not use (13 atoms): 11 s on 4 vCPUs (AMD EPYC).", "r²SCAN single point, 5 runs (13 atoms): from 15 s (32 k-points, spin-polarised) to 30 s (160 k-points, spin-polarised, light settings) on 4 vCPUs (Intel Xeon), summing to 1.9 min.", "r²SCAN relaxation (13 atoms, 160 k-points, 4 steps): 12 s on 16 vCPUs (Intel Xeon).", "r²SCAN single point with band energies (13 atoms, 160 k-points, bands at 84 k-points): 14 s on 16 vCPUs (Intel Xeon).", "Together these used 15 vCPU-minutes."]}}